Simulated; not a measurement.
{"formula": "Cu2MgSiSe2S2", "space_group": "Fmm2", "property": "point defect", "of": {"defect": "P on Si's site"}, "method": {"name": "r²SCAN supercell at one k-point, searched from several starting structures in PBEsol, corrected for its size, and set against HSE06's band edges", "program": "VASP 6.6.1, with our DFT code for the band edges and the permittivity, and pydefect 0.10.1 for the correction"}, "notes": ["Charges from +1 to −3 were calculated, in a supercell of 48 atoms whose images lie 10.2 Å apart. There, at one mean-value k-point, away from Γ, VASP relaxed 19 defect structures with PBEsol, and then, with r²SCAN, the best at each charge that the defect held. A relaxation stops, often at its first step in the second functional, once it is predicted to gain under 4 meV more in the first or 8 meV in the second, and that gain is counted. One that runs out of steps may have up to 50 meV left. The size correction (after Kumagai and Oba) uses a static permittivity of 8.5 to 8.9 by axis.", "The remaining notes are on the crystal's structure and ground state.", "r²SCAN puts Cu's and Ag's filled d levels too high, so such a compound's gap is typically 0.6 to 1.1 eV too narrow, and can close."], "caution": "Some of these results are doubtful; see the notes after them.", "values": {"host_band_gap_eV": 2.41, "stable_charges": [1, 0, -1], "transition_levels": [{"charges": "+1/0", "above_valence_band_eV": 1.37, "below_conduction_band_eV": 1.04}, {"charges": "0/-1", "above_valence_band_eV": 1.61, "below_conduction_band_eV": 0.8}], "formation_energy_with_fermi_level_at_valence_band_top_eV": {"+1": 0.64, "0": 2.0, "-1": 3.61, "-2": 6.05, "-3": 8.7}, "formation_energy_with_fermi_level_in_mid_gap_eV": 1.84, "growth_for_these_energies": {"favours_the_defect": "most", "chemical_potentials_from_elements_at_0_K_eV": {"P": -0.37, "Si": -0.88}, "in_equilibrium_with": ["the phases into which the crystal would decompose, in its place", "elemental Cu", "solid Mg₂SiS₄ from the Materials Project", "solid Cu₂P from Alexandria", "solid MgS from the Materials Project", "solid Cu₃SiS₄ from Alexandria"]}, "unpaired_electrons": {"+1": 0, "0": 1, "-1": 0}, "capture_of_a_carrier": {"charge_before": 0, "captures": "hole", "zero_phonon_line_eV": 1.37, "relaxation_energy_eV": 0.36, "mean_phonon_energy_meV": 28, "huang_rhys_factor": 12.8, "classical_barrier_to_nonradiative_capture_eV": 0.72, "emission_peak_if_radiative_eV": 1.01, "emission_width_at_300_K_eV": 0.33}}, "structure": {"cell": {"a": 7.811, "b": 7.832, "c": 10.548}, "sites": [["Cu", "8b", 0.25, 0.25, 0], ["Mg", "4a", 0, 0, 0.2234], ["Si", "4a", 0, 0, 0.7328], ["Se", "8c", 0, 0.2318, 0.864], ["S", "8d", 0.2214, 0, 0.6101]], "relaxed_in": "r²SCAN", "starting_structure": "a calculated one from the Open Quantum Materials Database"}, "ground_state": {"method": "r²SCAN", "program": "our DFT code", "energy_above_hull_meV_per_atom": 25, "magnetic_order": "none"}, "notes_on_the_results": {"notes": ["Aligned by the mean electrostatic potential, HSE06's valence-band top lies 0.67 eV below r²SCAN's, and its conduction-band bottom 0.07 eV above r²SCAN's, whose gap is 1.67 eV with the supercell's settings. Unless it is said below, a deep level stays put while those edges move, so its depth changes by that edge's shift.", "At a charge of +1, it has 2 S at 2.13 Å and 2 Se at 2.27 Å, where Si had 2 S at 2.16 Å and 2 Se at 2.28 Å. At a charge of 0, with one unpaired electron and 72% of the atoms' spin on two S, one P and two Se, it has 2 S at 2.20 to 2.32 Å and 2 Se at 2.34 to 2.37 Å, where Si had 2 S at 2.16 Å and 2 Se at 2.28 Å. At a charge of −1, it has 2 S at 2.34 to 2.57 Å and 2 Se at 2.39 Å, where Si had 2 S at 2.16 Å and 2 Se at 2.28 Å.", "At a charge of −3 it or the atoms near it can rearrange, but the best such structure that was found misses being stable by 0.27 eV where it comes nearest: it has 1 Cu at 2.27 Å, 2 S at 2.35 to 2.63 Å and 1 Se at 2.44 Å, where Si had 2 S at 2.16 Å and 2 Se at 2.28 Å (of which 1 Se is now 3.10 Å away), and lies 0.8 Å off the site, and one Cu atom has moved 0.9 Å towards the defect's site.", "These energies put the crystal 25 meV per atom above its competing phases of other formulas, which is within the functional's error, so it is taken as level with them, which narrows the chemical potentials' range or fixes them.", "At a charge of 0 the defect can capture a hole from the valence-band top, which frees 1.37 eV. The atoms then move, by 2.4 amu^½ Å in mass-weighted distance, and give 0.36 eV to phonons, so the emission peaks at 1.01 eV. Of that relaxation, 0.04 eV is the correction for the cell's size, mostly for the ions' polarisation beyond it. The motion and its forces are only those within the cell. By the forces that set off that motion, the phonons' mean energy is 28 meV, and so the Huang–Rhys factor is 13. That makes the band 0.23 eV wide at half its height in the cold, and 0.33 eV at 300 K. The two states' parabolas cross 0.72 eV up, which is the classical barrier to capture without light. Any error in HSE06's gap passes into these energies. Stiff modes rule the phonons' mean energy, so the Huang–Rhys factor is a lower bound. In our tests in GaN, this method's emission peaks were 0.15 to 0.9 eV too low.", "The size correction reaches 1.8 eV, so the energy at a charge of −3 is less sure. Only the nearest neighbours are listed, so longer bonds may be left out. HSE06 often makes so wide a gap too narrow, by a few tenths of an eV or, in the widest, by over 2 eV, so levels may lie further from one edge or both than is given, and one just inside the true gap may be missed. The edges' error also passes into the formation energies of charged states, and of those with a shallow or localised carrier."], "on_the_method": {"known_error": "Twenty donors' levels were 0.15 eV from measured ones on average, but the seven deeper than 0.1 eV were 0.4 off and the worst 1.4; formation energies were 0.5 eV off for Schottky and Frenkel pairs, nearly all in halides, and a like calculation of neutral oxygen vacancies was 0.8 eV off."}}, "run_times": {"this_property": ["Our DFT code, r²SCAN single point (8 atoms, 4×4×4 k-mesh): 8 s on 4 vCPUs (AMD EPYC).", "Our DFT code, HSE06 single point with band energies (8 atoms, 4×4×4 k-mesh, bands at 3 k-points): 46 s on 16 vCPUs (AMD EPYC).", "Our DFT code, r²SCAN single point with band energies (8 atoms, 128 k-points, bands at 4 k-points): 9 s on 4 vCPUs (AMD EPYC).", "Our DFT code, r²SCAN DFPT Γ-point phonons, permittivity and Born charges with their ground state (8 atoms, 96 k-points, further k-points of its own for the field's response): 42 s on 16 vCPUs (AMD EPYC).", "pydefect, finite-size charge corrections, 22 runs: 2 to 3 s each on 4 vCPUs (AMD EPYC), summing to 64 s.", "Its runs, timed or not, include those on the perfect crystal, and any on an element, but not those behind its hull of competing phases."]}}